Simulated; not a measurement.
{"formula": "La6RuRh2Pt", "space_group": "R3", "property": "plasma frequency and Fermi velocity", "method": {"name": "r²SCAN", "program": "The DFT code and BoltzTraP2 26.3.1", "known_error": "In our tests on 28 metals, its plasma frequencies missed the measured ones by 13% in the median and were mostly too high, most of all in the magnets Fe and FeSn, at 1.7 and 2.6 times the measured."}, "notes": ["BoltzTraP2 interpolated the bands from 980 irreducible k-points. The sums over the Fermi surface are at 300 K, without spin–orbit coupling. The plasma frequency is Drude's, unscreened. All electrons are taken to have one mean free path λ, which isn't calculated. Correlations that make electrons heavier are left out."], "structure": {"cell": {"a": 7.202, "c": 19.869}, "sites": [["La", "9b", 0.002, 0.6614, 0], ["La", "9b", 0.0094, 0.3364, 0.1629], ["Ru", "3a", 0, 0, 0.4111], ["Rh", "3a", 0, 0, 0.2501], ["Rh", "3a", 0, 0, 0.7526], ["Pt", "3a", 0, 0, 0.9129]], "relaxed_in": "r²SCAN", "starting_structure": "a calculated one from the Alexandria database"}, "values": {"plasma_frequency_eV": 2.37, "rms_fermi_velocity_1e5_m_per_s": 3.68, "resistivity_times_mean_free_path_1e-16_ohm_m2": 34.2, "lowest_plasma_frequency_eV": 2.25, "highest_plasma_frequency_eV": 2.61, "resistivity_times_mean_free_path_along_best_axis_1e-16_ohm_m2": 28.6, "resistivity_times_mean_free_path_along_worst_axis_1e-16_ohm_m2": 37.9}, "ground_state": {"method": "r²SCAN", "program": "dft", "energy_above_hull_meV_per_atom": 44, "magnetic_order": "none"}, "notes_on_the_results": {"notes": ["The plasma frequency is 2.25 eV in the ab plane and 2.61 along c, with a root mean square of 2.37. On their own k-mesh, these sums have 0.47 states per eV and atom at the Fermi level.", "The resistivity times λ is 37.9 × 10⁻¹⁶ Ω m² in the ab plane and 28.6 along c, with a harmonic mean of 34.2."]}, "run_times": {"this_property": ["r²SCAN single point with band energies, 7 runs (10 atoms, 196 k-points): from 18 s (bands at 56 k-points) to 91 s (bands at 980 k-points) on 16 vCPUs (AMD EPYC), summing to 6.2 min.", "BoltzTraP2, band interpolation and Boltzmann transport, 4 runs (10 atoms, 6 bands): from 2 s (56 irreducible k-points) to 7 s (980 irreducible k-points) on 4 vCPUs (AMD EPYC), summing to 13 s.", "Together these used 1.7 vCPU-hours."]}}